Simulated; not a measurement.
{"formula": "Cs4PoO4", "space_group": "P-1", "property": "refractive index and optical absorption", "method": {"name": "r²SCAN+rVV10 by independent particles, moved to HSE06's gap, without excitons, local fields, phonons or spin–orbit coupling", "program": "dft", "known_error": "In our tests on 54 crystals with direct gaps over 1.2 eV, it missed the refractive index measured below the gap by 3% on average, while Abbe numbers were about a quarter too high, and absorption near the edge was often only half the measured."}, "notes": ["If p, d or f levels of Po form a band edge, spin–orbit coupling mixes them, which can brighten a weak or forbidden transition, though not one that parity forbids, and can shrink the spread between polarisations.", "The onsets share the error of HSE06's gap. In our tests on 150 semiconductors to which it gave 1 to 4 eV, HSE06 missed the measured gap by 0.3 eV on average, and was up to about 1 eV too narrow in ionic ones.", "Coordinates of k are in the reciprocal axes of the conventional cell.", "The remaining notes are on the crystal's structure and ground state.", "Nearly all the compounds of Po from which the hull is built are copies of like elements' compounds, so a missing competing phase is likelier than usual."], "caution": "Some of these results are doubtful; see the notes after them.", "values": {"refractive_index_at_long_wavelengths": 1.93, "electronic_permittivity": 3.71, "refractive_index_at_589_nm": 2.0, "refractive_index_at_589_nm_by_polarisation": {"at 52° from c": 1.94, "at 55° from a": 2.0, "at 30° from b": 2.04}, "birefringence_at_long_wavelengths": 0.084, "birefringence_at_589_nm": 0.1, "abbe_number": 17, "onset_of_direct_absorption_at_1_per_μm_eV": 3.28, "onset_above_band_gap_eV": 0.03, "onset_of_direct_absorption_at_10_per_μm_eV": 3.76, "direct_absorption_at_589_nm_per_μm": 0, "efficiency_of_an_ideal_solar_cell_0.5_μm_thick_by_direct_absorption_percent": 2.3}, "structure": {"cell": {"a": 7.279, "b": 7.276, "c": 10.476, "alpha": 74.53, "beta": 71.29, "gamma": 63.75}, "sites": [["Cs", "2i", 0.0226, 0.2139, 0.0467], ["Cs", "2i", 0.0773, 0.2546, 0.666], ["Cs", "2i", 0.2526, 0.7242, 0.5532], ["Cs", "2i", 0.4769, 0.6703, 0.1283], ["Po", "2i", 0.3634, 0.184, 0.2789], ["O", "2i", 0.1705, 0.0166, 0.2968], ["O", "2i", 0.2027, 0.4187, 0.1518], ["O", "2i", 0.3194, 0.4049, 0.398], ["O", "2i", 0.352, 0.89, 0.8688]], "relaxed_in": "r²SCAN+rVV10", "starting_structure": "a guess, made by putting other elements into another crystal's structure, with its cell estimated from like compounds, by learned potentials and a fit to DFT's volumes"}, "ground_state": {"method": "r²SCAN+rVV10", "program": "dft", "energy_above_hull_meV_per_atom": 0, "magnetic_order": "none"}, "notes_on_the_results": {"notes": ["Every transition is moved up by 0.72 eV, which makes the least direct gap 3.27 eV, as in HSE06. That is also its band gap, to within 0.02 eV.", "The transition across r²SCAN+rVV10's least direct gap, at the zone-boundary point k = (0.5, 0.5, 0), is weak: its Kane energy 2|p|²/m is 0.11 eV, as a mean over polarisations. The first transition at that point whose mean Kane energy is 1 eV or more lies 2.77 eV higher.", "Some polarisation reaches 1 per μm at 3.27 eV, and at 3.62 eV all of them do, a spread of 0.35 eV. The first polarisation lies at 49° from c and the last at 13° from a, 64° apart.", "Up to 10 eV, the mean ε₂, smoothed by 0.1 eV, has peaks of 3.3 at 5.5 eV and 4.0 at 7.4 eV.", "Spin–orbit coupling, which is left out, narrows the least direct gap by 0.09 eV, and may move the onsets by as much.", "The remaining notes are on the crystal's structure and ground state.", "Spin–orbit coupling narrows the gap in r²SCAN+rVV10 little, if at all. In our tests on such compounds of Pb, Bi or Po, that gap was typically 20 to 30% narrower than HSE06's, which may itself be too wide."]}, "run_times": {"this_property": ["HSE06 single point with band energies (18 atoms, 24 k-points, bands at 4 k-points): 31 s on 32 vCPUs (Intel Xeon).", "r²SCAN+rVV10 single point with independent-particle optics, 2 runs (18 atoms, 48 k-points): 34 s (1 k-point for the optics, 37 empty bands) and 5.5 min (85 empty bands, k·p interpolation between the k-points) on 16 vCPUs (Intel Xeon).", "Together these used 1.9 vCPU-hours."]}}